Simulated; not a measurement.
{"defect": "interstitial O", "place": "2.0 Å from the electrode's outer plane at interface 1", "stack": "amorphous SiO₂ between TiN(001) electrodes with 1.7 more O per nm²", "series": ["Interstitial O, in a stack of amorphous SiO₂ between TiN(001) electrodes with 1.7 more O per nm², by its depth", "Interstitial O at the interface, for amorphous SiO₂ between electrodes, by the electrode", "Interstitials at interface 1, in a stack of amorphous SiO₂ between TiN(001) electrodes with 1.7 more O per nm², by the element"], "model": "The clean cell has 266 atoms and an area of 116 Å², with sides of 10.8 and 10.8 Å. It repeats the electrode and the oxide with no vacuum, so it's a shorted capacitor with two interfaces, whose outer planes of metal are 20.8 Å apart. The electrode is 5 atomic planes of rock-salt TiN(001). It has r²SCAN's lattice. The oxide has 2 O atoms beyond its formula for each interface. The learned potential PET-MAD melted the oxide and cooled it over 19 ps to its bulk's density, with springs that kept the electrode whole, the silica fully bonded and the layers from mixing. r²SCAN took the lowest of 2 such stacks, tried 14 local disturbances on it (none of the last round lowered it by over 0.06 eV), and relaxed its atoms and period. It is one model, and a real interface has many structures. A barrier comes from a straight line through the oxide's inner potentials, extended towards the metal, though in a glass they can bend. ", "method": "Plane-wave PAW DFT, with waves that fade out about a cutoff of 510 eV and end at 561, a shifted 2×2×1 k-mesh and 0.2 eV of Gaussian smearing, extrapolated to none. The meta-GGA r²SCAN relaxed all the atoms. The screened hybrid HSE06, the meta-GGA LAK and the GGA PBEsol are single points on its structures. Each functional's last run had a search for lower electronic states, and a free spin unless a note says otherwise. A hybrid gives the oxide the widest gap of these, and is the least suited to the metal. The learned potential PET-MAD tried it in 14 voids of this region, and relaxed 27 more starts around the best. r²SCAN relaxed 3 of the resulting forms. Before r²SCAN's lowest form was chosen, another learned potential relaxed 64 distortions of the best so far, which gave no new form to try. The lattice is the clean stack's. Every formation energy includes r²SCAN's step to a 4×4×1 mesh, which is −0.02 eV. The oxide's band edges are its bulk's in the same functional, lined up by the potential at its inner atoms. A glass's lie in the tails of its bands. The cell is neutral, so any charge on the defect comes from the electrodes, whose Fermi level sets it. Every value is for this cell's 8.6 × 10¹³ defects per cm², with no correction to a lone defect. Inside the oxide that density favours smaller charges, lowers a positive defect's levels and raises a negative one's. No value has vibrations or temperature.", "known_errors": "Against 10 measured barriers for electrons, in stacks with stoichiometric interfaces, HSE06 was 1.34 eV off on average (42% of their size), mostly too low. That failed our check, as it did no better between like cases than predicting no change. Against 8 measured barriers for electrons, in stacks with oxidised interfaces, HSE06 was 0.80 eV off on average (25% of their size), mostly too low. That failed our check, as it did no better between like cases than predicting no change. A defect's shift of the barrier had the measured sign in 9 of 9 cases in HSE06, as a median over sites, though 7 of those medians were under 0.1 eV. No formation energy or size of a shift was checked. Where this model's barriers differ from a real gate's, a defect inside the oxide can take another charge there, and its energy differs by about its charge times that. In r²SCAN, doubling the cell's area (at one k-point) lowered the formation energies of charged defects inside the oxide by 0.07 to 0.21 eV in HfO₂ (four cases, averaging 3.5% of their mean size) and by 0.4 to 0.5 eV in SiO₂ (three, 23%). It moved two in amorphous Al₂O₃ by −0.1 and +0.7 eV, the second of which had rebuilt the small cell's glass, and two at an interface by up to 0.06 eV. A harder search, from other random starts, agreed within 0.02 eV in 22 of 23 sampled cases, and lowered one O vacancy in a glass by 1.4 eV (23%). Both used only PET-MAD. Further starts from another learned potential lowered 5 of 50 cases by over 0.1 eV, by a median of 0.4 eV (19%) and up to 4.8, and the method says whether this case had those. No search annealed, so a lower form can still be missed, above all in a glass.", "conventions": "A formation energy exchanges atoms with O₂ molecules. Edges and peaks count from the Fermi level, and the near atoms' places from the defect, with z rising through the oxide from interface 1 to 2. The barrier runs from the Fermi level to the oxide's conduction edge. The bands' shift fades towards a far electrode because the two are shorted. The barrier's shift follows that of the bands back to the nearer interface, and a positive one raises the electrode's effective work function. A peak is one in the density of Kohn–Sham states on the oxide's atoms near the defect, between −5 and +2.8 eV, and isn't a charge transition level. An orbital of both spins that lay wholly on those atoms would count as two states.", "formation_energy_eV": {"HSE06": -3.89, "LAK": -3.99, "r²SCAN": -3.95, "PBEsol": -3.72}, "electron_barrier_of_the_clean_interface_eV": {"HSE06": 2.65, "LAK": 2.2, "r²SCAN": 2.47, "PBEsol": 2.19}, "shift_of_that_barrier_eV": {"HSE06": 0.4, "LAK": 0.38, "r²SCAN": 0.38, "PBEsol": 0.34}, "agreement_of_the_functionals": {"formation_energy": "the same sign in all, with a spread of 0.27 eV, or 7% of its mean size", "shift_of_the_barrier": "the same sign in all, with a spread of 0.06 eV, or 16% of its mean size"}, "relaxed_structure": {"r²SCAN": {"bonds_angstrom": {"O267": {"Si259": 1.71, "Ti124": 1.78}}, "new_bonds_between_host_atoms_angstrom": {"O208–Si259": 1.9}, "largest_move_of_a_host_atom_angstrom": {"within 5 Å": 0.64, "beyond": 0.22}, "near_atoms_angstrom": {"O267": [0.0, 0.0, 0.0], "Si259": [1.67, 0.34, 0.11], "Ti124": [-0.52, 0.03, -1.7], "N112": [1.63, 0.44, -1.87], "O208": [1.33, 2.2, 0.16], "O236": [2.14, -1.45, 0.05], "O142": [1.83, 0.55, 1.8], "N120": [-0.05, -2.03, -2.07], "N113": [-0.91, 2.15, -2.0], "O207": [-1.97, -2.58, -0.09], "N121": [-2.56, -0.32, -1.99], "Si239": [1.74, 2.16, 1.79], "Ti123": [1.98, -1.7, -2.05], "Ti117": [1.17, 2.62, -1.92], "O241": [3.47, 0.75, -0.08], "Ti128": [-2.14, -2.4, -1.94], "Si164": [3.06, -2.32, 1.07]}}}, "electrons": {"HSE06": {"oxide_edges_nearest_the_defect_in_the_clean_stack_eV": {"valence": -4.82, "conduction": 2.65}, "those_edges_as_the_layer_of_defects_shifts_them_eV": {"valence": -4.53, "conduction": 2.94}, "peaks_that_it_adds_in_that_gap": [{"eV": -4.07, "state": "filled", "states_on_the_near_atoms": 2.2, "mostly_on": ["O267", "O142", "O241"]}], "bader_electrons_gained_by_the_electrode": -1.14, "bader_charges": {"O267": -1.3, "Si259": 3.29, "Ti124": 2.13}, "their_changes_from_the_clean_stack": {"Si259": 0.03, "Ti124": 0.21}, "spin_on_the_near_atoms_muB": 0.0, "shift_of_the_oxide's_bands_eV_by_distance_from_that_interface": {"4 Å": 0.28, "8 Å": 0.26, "11 Å": 0.18, "14 Å": 0.12, "17 Å": 0.05}}, "LAK": {"oxide_edges_nearest_the_defect_in_the_clean_stack_eV": {"valence": -4.02, "conduction": 2.2}, "those_edges_as_the_layer_of_defects_shifts_them_eV": {"valence": -3.75, "conduction": 2.47}, "peaks_that_it_adds_in_that_gap": [{"eV": -3.31, "state": "filled", "states_on_the_near_atoms": 2.5, "mostly_on": ["O267", "O142", "O241"]}], "bader_electrons_gained_by_the_electrode": -1.14, "bader_charges": {"O267": -1.3, "Si259": 3.33, "Ti124": 2.12}, "their_changes_from_the_clean_stack": {"Si259": 0.02, "Ti124": 0.19}, "spin_on_the_near_atoms_muB": 0.0, "shift_of_the_oxide's_bands_eV_by_distance_from_that_interface": {"4 Å": 0.26, "8 Å": 0.25, "11 Å": 0.17, "14 Å": 0.11, "17 Å": 0.05}}, "r²SCAN": {"oxide_edges_nearest_the_defect_in_the_clean_stack_eV": {"valence": -3.89, "conduction": 2.47}, "those_edges_as_the_layer_of_defects_shifts_them_eV": {"valence": -3.63, "conduction": 2.74}, "peaks_that_it_adds_in_that_gap": [{"eV": -3.13, "state": "filled", "states_on_the_near_atoms": 2.0, "mostly_on": ["O267", "O142", "O241"]}], "bader_electrons_gained_by_the_electrode": -1.11, "bader_charges": {"O267": -1.28, "Si259": 3.31, "Ti124": 2.06}, "their_changes_from_the_clean_stack": {"Si259": 0.03, "Ti124": 0.19}, "spin_on_the_near_atoms_muB": 0.0, "shift_of_the_oxide's_bands_eV_by_distance_from_that_interface": {"4 Å": 0.26, "8 Å": 0.24, "11 Å": 0.16, "14 Å": 0.11, "17 Å": 0.04}}, "PBEsol": {"oxide_edges_nearest_the_defect_in_the_clean_stack_eV": {"valence": -3.44, "conduction": 2.19}, "those_edges_as_the_layer_of_defects_shifts_them_eV": {"valence": -3.2, "conduction": 2.43}, "peaks_that_it_adds_in_that_gap": [{"eV": -2.75, "state": "filled", "states_on_the_near_atoms": 2.0, "mostly_on": ["O267", "O142", "O241"]}], "bader_electrons_gained_by_the_electrode": -1.05, "bader_charges": {"O267": -1.23, "Si259": 3.2, "Ti124": 1.96}, "their_changes_from_the_clean_stack": {"Si259": 0.02, "Ti124": 0.19}, "spin_on_the_near_atoms_muB": 0.0, "shift_of_the_oxide's_bands_eV_by_distance_from_that_interface": {"4 Å": 0.24, "8 Å": 0.22, "11 Å": 0.15, "14 Å": 0.1, "17 Å": 0.04}}}, "run_times": ["survey of an interstitial's places with the learned potential PET-MAD (267 atoms): 137 s on 16 vCPUs (Intel Xeon).", "search of the defect's forms with the learned potential PET-MAD (267 atoms): 428 s on 16 vCPUs (AMD EPYC).", "relaxation with r²SCAN, 4 runs (266 to 267 atoms): 79 to 380 s each on 16 vCPUs (AMD EPYC, Intel Xeon).", "single point with r²SCAN, 4 runs (266 to 267 atoms): 369 to 1,026 s each on 16 vCPUs (AMD EPYC, Intel Xeon).", "relaxations with a learned potential, and not DFT (267 atoms): 11 s on one shared H100.", "single point with HSE06, 2 runs (266 to 267 atoms): 189 to 231 s each on one H200.", "single point with LAK, 2 runs (266 to 267 atoms): 733 to 1,347 s each on 16 vCPUs (AMD EPYC, Intel Xeon).", "single point with PBEsol, 2 runs (266 to 267 atoms): 420 to 757 s each on 16 vCPUs (AMD EPYC)."]}